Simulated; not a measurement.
{"formula": "Ga3Cl7", "space_group": "Pna2_1", "property": "Bader charges", "method": {"name": "r²SCAN+rVV10, with Bader's analysis of the density", "program": "our DFT code", "known_error": "In our tests on over 100 crystals, our DFT code's and VASP's mean charges of an element differed by 0.01 e in the median, and by about 0.3 e at most, in perchlorates, where our DFT code's match a calculation with all the electrons."}, "notes": ["Sites are numbered by element in the order of the structure's list, and are given only where an element's atoms differ by 0.05 e or more.", "A Bader charge is not an oxidation state: in a salt it's usually smaller, and in an alloy it also counts how the atoms share the space.", "Our own script averages the atoms' charges, and gives any maximum of the density on a bond between two like atoms of a non-metal or metalloid to those atoms.", "The remaining notes are on the crystal's structure and ground state.", "The gap of a halide in r²SCAN+rVV10 is typically 25 to 35% too narrow, by our tests."], "caution": "The crystal's structure or ground state is in some doubt; see the notes after the results.", "structure": {"cell": {"a": 11.651, "b": 8.671, "c": 10.446}, "sites": [["Ga", "4a", 0.0956, 0.1376, 0], ["Ga", "4a", 0.1151, 0.6217, 0.1088], ["Ga", "4a", 0.1757, 0.0741, 0.345], ["Cl", "4a", 0.0011, 0.8067, 0.1621], ["Cl", "4a", 0.0177, 0.1797, 0.28], ["Cl", "4a", 0.0324, 0.4555, -0.0175], ["Cl", "4a", 0.1542, 0.8713, 0.465], ["Cl", "4a", 0.2161, 0.5235, 0.2586], ["Cl", "4a", 0.2064, 0.545, 0.6886], ["Cl", "4a", 0.2427, 0.7522, -0.022]], "relaxed_in": "r²SCAN+rVV10", "starting_structure": "a measured one from the Crystallography Open Database"}, "values": {"mean_charges_e": {"Ga": 1.36, "Cl": -0.58}, "charges_of_unlike_sites_e": {"Ga1": 0.79, "Ga2": 1.65, "Ga3": 1.65}, "mean_basin_volumes_Å3": {"Ga": 15.6, "Cl": 31.0}}, "ground_state": {"method": "r²SCAN+rVV10", "program": "our DFT code", "energy_above_hull_meV_per_atom": 14, "magnetic_order": "none"}, "notes_on_the_results": {"notes": ["The remaining notes are on the crystal's structure and ground state.", "The crystal's relaxation moved far from the starting structure.", "Its volume ends 5% smaller than in the measured structure from which it began, which is beyond the usual error."]}, "run_times": {"this_property": ["Our DFT code, r²SCAN+rVV10 single point with Bader charges (40 atoms, 54 k-points): 77 s on 16 vCPUs (AMD EPYC)."]}}